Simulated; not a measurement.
{"formula": "K2Sr2UO6", "space_group": "C2/m", "property": "spin–orbit splittings at the band edges", "method": {"name": "r²SCAN with spin–orbit coupling", "program": "dft", "known_error": "In our tests on 11 semiconductors with no atom heavier than tellurium, r²SCAN's split-off energies were typically 5% under the measured ones (in Carrier and Wei, arXiv:cond-mat/0403409), while its gaps are usually too narrow, and its spin splittings have had only one test against measurement (Sakano et al., arXiv:1205.3005)."}, "notes": ["The bands, and so the gap, were made self-consistent with spin–orbit coupling, with no atom moved.", "The crystal has an inversion, which with time reversal keeps every level twofold, so no band's spins are split.", "Coordinates of k are in the reciprocal axes of the conventional cell.", "The remaining notes are on the crystal's structure and ground state.", "Where empty 5f levels set the gap, that in r²SCAN can be far narrower than a hybrid functional's, and we haven't tested it against measurement.", "With spin–orbit coupling a gap in r²SCAN is usually too narrow, so it needn't be nearer the real one than the gap without."], "values": {"r²SCAN_gap_without_the_coupling_eV": 2.63, "r²SCAN_gap_with_the_coupling_eV": 2.29, "valence_top_at": "zone-boundary point k = (0, 1, 0)", "conduction_bottom_at": "zone-boundary point k = (0, 1, 0)", "valence_spin_splitting_meV": 0, "valence_spin_splitting_coefficient_α_eV_Å": 0, "conduction_spin_splitting_meV": 0, "conduction_spin_splitting_coefficient_α_eV_Å": 0}, "structure": {"cell": {"a": 6.345, "b": 10.649, "c": 6.563, "beta": 108.35}, "sites": [["K", "4g", 0, 0.1695, 0], ["Sr", "4h", 0, 0.3375, 0.5], ["U", "2c", 0, 0, 0.5], ["O", "4i", 0.2139, 0, 0.3155], ["O", "8j", 0.1966, 0.1471, 0.6789]], "relaxed_in": "r²SCAN", "starting_structure": "a calculated one from the Alexandria database"}, "ground_state": {"method": "r²SCAN", "program": "dft", "energy_above_hull_meV_per_atom": 28, "magnetic_order": "none"}, "notes_on_the_results": {"notes": ["Without the coupling, neither edge is a threefold level that lies clear of the other bands, so no split-off energy is given."]}, "run_times": {"this_property": ["r²SCAN+SOC single point with band energies (11 atoms, 45 k-points, with a search for the band edges over many further k-points): 11 s on 16 vCPUs (AMD EPYC)."]}}